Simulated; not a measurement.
{"formula": "Mo2C", "space_group": "P-3m1", "property": "Bader charges", "method": {"name": "r²SCAN, with Bader's analysis of the density", "program": "our DFT code", "known_error": "In our tests on over 100 crystals, our DFT code's and VASP's mean charges of an element differed by 0.01 e in the median, and by about 0.3 e at most, in perchlorates, where our DFT code's match a calculation with all the electrons."}, "notes": ["A Bader charge is not an oxidation state: in a salt it's usually smaller, and in an alloy it also counts how the atoms share the space.", "Our own script averages the atoms' charges, and gives any maximum of the density on a bond between two like atoms of a non-metal or metalloid to those atoms.", "Electrons between the atoms, as in an electride, count as an atom's unless the density has a maximum there."], "structure": {"cell": {"a": 3.052, "c": 4.645}, "sites": [["Mo", "2d", "1/3", "2/3", 0.2505], ["C", "1a", 0, 0, 0]], "relaxed_in": "r²SCAN", "starting_structure": "a calculated one from the Materials Project"}, "values": {"mean_charges_e": {"Mo": 0.75, "C": -1.5}, "mean_basin_volumes_Å3": {"Mo": 14.2, "C": 9.2}}, "ground_state": {"method": "r²SCAN", "program": "our DFT code", "energy_above_hull_meV_per_atom": 66, "magnetic_order": "none"}, "notes_on_the_results": {"notes": ["The remaining notes are on the crystal's structure and ground state.", "The crystal lies 66 meV per atom above another structure of this formula, one from the Materials Project in space group Pbcn."]}, "run_times": {"this_property": ["Our DFT code, r²SCAN single point with Bader charges (3 atoms, 6,776 k-points): 14 s on 4 vCPUs (AMD EPYC)."]}}